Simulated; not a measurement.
{"formula": "Co7Ni3", "space_group": "Amm2", "property": "relaxed structure and formation energy", "method": {"name": "r²SCAN", "program": "dft", "known_error": "On magnetic metals in our tests, it missed measured formation enthalpies by 0.08 eV per atom and volumes by 2% on average. Its competing phases and elements may have used one too. Put on one zero, their energies agreed within 0.13 meV per atom in nine of ten, but about one magnetic run in fifty ended in another state."}, "notes": ["A learned potential took the relaxation's first steps, and DFT finished it. No distortion of lower symmetry was looked for, except any that an order of spins or orbitals brings, so the crystal may be unstable against one.", "The hull is built from a list of measured and predicted phases of these elements, in the same method. Most of those were relaxed by a learned potential and then loosely by DFT, which in a few left the potential's cell as it was.", "In our tests the cohesive energies of 22 transition metals missed by 0.4 eV per atom on average, and a compound carries its elements' errors in proportion.", "The states at the Fermi level are averaged over about 0.1 eV.", "A label such as Co1 counts that element's sites, in the structure's order.", "The formation energy is relative to ferromagnetic fcc Co (lower in r²SCAN than its usual form) and ferromagnetic fcc Ni.", "Our list of phases has no other structure of this formula, so none was compared.", "r²SCAN puts the magnetic metals Cr, Fe and Co too low in energy beside many of their compounds, so one that has been made can seem unstable, most of all where that element is among its competing phases. In our tests, the formation energies of CoSb, Co₂P, Zr₂Co, HfCo₂, FeGe, FeSi and Cr₃Si lay about 0.1 to 0.2 eV per atom above measured ones, but those of Pt's alloys with Cr or Fe (CrPt₃, FePt, FePt₃ and Fe₃Pt) lay about as far below.", "r²SCAN can give a metal moments that are too large, or that the real one lacks, and can choose the wrong order."], "values": {"formation_energy_eV_per_atom": 0.0, "energy_above_hull_meV_per_atom": 22, "cohesive_energy_eV_per_atom": 4.7, "band_gap_eV": 0.0, "states_at_fermi_level_per_eV_per_atom": 0.74, "unenhanced_sommerfeld_coefficient_mJ_per_K2_per_mol_of_atoms": 1.75, "density_g_per_cm3": 9.15, "volume_Å3_per_atom": 10.69, "magnetic_order": "ferromagnetic", "kind_of_order_is_decided_in_this_method": true, "net_moment_μB_per_formula_unit": 15.05, "dimensions_of_bonding": 3, "is_polar": true, "nearest_neighbours_Å": {"Co–Ni": 2.44, "Ni–Ni": 2.44, "Co–Co": 2.45}, "neighbours": {"Co1 and Co6": "6 Ni at 2.45 to 2.50 Å and 6 Co at 2.45 to 2.47 Å [cuboctahedron]", "Co2, Co4, Co5 and Co7": "10 Co at 2.46 to 2.50 Å and 2 Ni at 2.46 to 2.47 Å [cuboctahedron]", "Co3": "8 Ni (2 at 2.44, 2 at 2.45 and 4 at 2.50 Å) and 4 Co at 2.45 Å [cuboctahedron]", "Ni1 and Ni2": "2 Ni at 2.44 to 2.45 Å and 10 Co at 2.44 to 2.50 Å [cuboctahedron]", "Ni3": "4 Ni (2 at 2.44 and 2 at 2.45 Å) and 8 Co (4 at 2.45 and 4 at 2.50 Å) [cuboctahedron]"}, "lowest_mixture_of_other_formulas": [{"formula": "Co3Ni", "space_group": "P6_3/mmc", "share_of_atoms": 0.8, "formation_energy_eV_per_atom": -0.021, "structure_is_from": "the Materials Project"}, {"formula": "CoNi", "space_group": "Pmma", "share_of_atoms": 0.2, "formation_energy_eV_per_atom": -0.024, "structure_is_from": "our own calculations"}], "energy_above_that_mixture_meV_per_atom": 22}, "structure": {"cell": {"a": 3.536, "b": 3.542, "c": 17.067}, "sites": [["Co", "2a", 0, 0, 0], ["Co", "2a", 0, 0, 0.2009], ["Co", "2a", 0, 0, 0.4008], ["Co", "2a", 0, 0, 0.6006], ["Co", "2b", 0.5, 0, 0.0999], ["Co", "2b", 0.5, 0, 0.3013], ["Co", "2b", 0.5, 0, 0.7013], ["Ni", "2a", 0, 0, 0.8019], ["Ni", "2b", 0.5, 0, 0.4995], ["Ni", "2b", 0.5, 0, 0.9006]], "relaxed_in": "r²SCAN", "before_relaxation": {"source": "a calculated one from the Alexandria database", "space_group": "Amm2", "cell": {"a": 3.544, "b": 3.544, "c": 17.379}, "sites": [["Co", "2a", 0, 0, 0], ["Co", "2a", 0, 0, 0.2001], ["Co", "2a", 0, 0, 0.4005], ["Co", "2a", 0, 0, 0.601], ["Co", "2b", 0.5, 0, 0.0997], ["Co", "2b", 0.5, 0, 0.3005], ["Co", "2b", 0.5, 0, 0.7006], ["Ni", "2a", 0, 0, 0.8006], ["Ni", "2b", 0.5, 0, 0.5002], ["Ni", "2b", 0.5, 0, 0.9003]]}}, "notes_on_the_results": {"notes": ["The relaxed crystal is itself among the listed phases, one from Alexandria."]}, "run_times": {"relaxation_and_ground_state": ["The learned potential PET-OMat, first guess at the structure, which DFT may not use (10 atoms): 9 s on 4 vCPUs (Intel Xeon).", "r²SCAN single point, 6 runs (10 atoms): from 21 s (80 k-points, spin-polarised) to 67 s (432 k-points, spin-polarised, light settings) on 4 vCPUs (AMD EPYC), summing to 4.4 min.", "r²SCAN single point, 8 runs (spin-polarised): from 21 s (20 atoms, 240 k-points, light settings) to 1.7 min (20 atoms, 392 k-points) on 16 vCPUs (AMD EPYC), summing to 5.8 min.", "r²SCAN relaxation, 7 runs (spin-polarised): from 50 s (10 atoms, 432 k-points, 8 steps) to 4.8 min (20 atoms, 392 k-points, 8 steps) on 16 vCPUs (AMD EPYC), summing to 15 min.", "r²SCAN single point, with its SCF unconverged, 7 runs (10 atoms, 432 k-points, spin-polarised, light settings): 6.6 to 9.3 min each on 4 vCPUs (AMD EPYC), summing to 57 min.", "r²SCAN single point, 27 runs (spin-polarised, light settings): from 56 s to 4.9 min (both of those: 20 atoms, 216 k-points) on 16 vCPUs, summing to 64 min.", "r²SCAN single point, 15 runs (10 atoms, 432 k-points, spin-polarised, light settings): 2.2 to 3.7 min each on 4 vCPUs (AMD EPYC), summing to 42 min.", "r²SCAN single point with band energies (10 atoms, 800 k-points, bands at 346 k-points, spin-polarised): 62 s on 16 vCPUs (AMD EPYC).", "Together these used 30 vCPU-hours."]}}